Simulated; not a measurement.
{"material": "amorphous SiZrO₄ on InGaSb₂", "family": "amorphous insulators on silicon, germanium and other cubic channels", "design": {"channel": "InGaSb2", "host": "Si", "guest": "Zr", "share": 0.5, "nitrogen": 0}, "what": "one cell of amorphous SiZrO₄", "formula": "Zr18O72Si18", "method": "Quenched from the melt with the learned potential PET-MAD, which also gave the vibrations, and relaxed with its cell in r²SCAN (our DFT code). The gap with vibrations is from one snapshot, so its difference from the gap at rest is noisy. A gap is at Γ. It passes over one filled level for every 20 anions, and up to as many empty ones that are spread over fewer than ten atoms. The optical permittivity is from r²SCAN in VASP.", "check_against_measurements": {"summary": "This method failed its check, against internal photoemission from one group on 12 channels and photoemission from seven groups on silicon. Between channels, a change in the insulator's conduction edge over the channel's valence edge was 0.68 eV off (root mean square), where 0.5 was allowed and predicting no change gives 0.70. A change of insulator was 0.69 eV off for electrons, against 0.64, and 0.87 for holes, against 0.92. Without silica, both were about twice as far off as predicting no change. Against internal photoemission, the conduction edges of insulators other than silica lay 0.5 eV too low on silicon, on average, and 0.5 eV too high on germanium. Barriers for holes were 0.7 eV too high on average, and Al₂O₃'s and HfO₂'s on silicon 0.9 to 2.3 eV too high. Nine of the alloy channels weren't compared, SiGe among them. The channel's gap, which the barrier for electrons subtracts, is unchecked, as are the density, the permittivity and the bonds.", "properties": {}}, "caveats": ["By our own rule, a cell is partly crystallised if its cations' strongest Bragg peak is over half a perfect crystal's. Glassy ones have 0.15 to 0.4 of it, and some lie between.", "The hybrid's gaps of these glasses can miss those of real films by about 2 eV either way. Silica's is 9.9 eV against a measured 8.9 (Afanas'ev and Stesmans, 2000)."], "quench_ps": 14.1, "partly_crystallised": false, "density_g_cm3": 3.477, "optical_permittivity_zz": 3.059, "gap_ev": {"r2scan": 4.952, "hse06": 6.082, "dielectric_dependent_pbe0": 7.624, "dielectric_dependent_pbe0_with_vibrations": 7.073}, "cations": {"Si": {"anions_around": 4.0, "median_bond_angstrom": 1.623}, "Zr": {"anions_around": 5.833, "median_bond_angstrom": 2.09}}, "largest_force_left_ev_angstrom": 0.04, "structure_from_learned_potential": {"lattice_angstrom": [[11.63, 0.0, 0.0], [0.0, 11.63, 0.0], [0.0, 0.0, 11.63]], "sites_fractional": [["Zr", 0.98, 0.8051, 0.4977], ["Si", 0.0406, 0.9393, 0.2418], ["Zr", 0.0195, 0.4286, 0.1239], ["O", 0.9762, 0.1795, 0.4297], ["Si", 0.9257, 0.0956, 0.5278], ["O", 0.4127, 0.0049, 0.8466], ["Si", 0.6058, 0.4813, 0.1045], ["O", 0.6301, 0.7074, 0.5276], ["O", 0.4438, 0.7018, 0.998], ["O", 0.9808, 0.6335, 0.8158], ["O", 0.6251, 0.3421, 0.83], ["Zr", 0.585, 0.4949, 0.7457], ["O", 0.6352, 0.0522, 0.6813], ["O", 0.3007, 0.5276, 0.9157], ["O", 0.1162, 0.4723, 0.2779], ["O", 0.8982, 0.5198, 0.257], ["O", 0.0625, 0.8367, 0.3351], ["O", 0.1372, 0.6318, 0.6482], ["Si", 0.0474, 0.1866, 0.3111], ["Zr", 0.9586, 0.6676, 0.9898], ["Si", 0.712, 0.5926, 0.5295], ["Si", 0.8442, 0.4489, 0.3685], ["O", 0.6783, 0.9694, 0.465], ["O", 0.1641, 0.4183, 0.7036], ["Zr", 0.3165, 0.8857, 0.5772], ["O", 0.2185, 0.0347, 0.729], ["O", 0.1049, 0.8881, 0.1288], ["Si", 0.3987, 0.571, 0.003], ["Zr", 0.3063, 0.3435, 0.6088], ["O", 0.0912, 0.2, 0.818], ["O", 0.5347, 0.4365, 0.2161], ["O", 0.7445, 0.5529, 0.3968], ["O", 0.0383, 0.6397, 0.4408], ["O", 0.4998, 0.9435, 0.0576], ["O", 0.1367, 0.8518, 0.5764], ["Zr", 0.0763, 0.6603, 0.2653], ["O", 0.9319, 0.4308, 0.4738], ["Zr", 0.7888, 0.3821, 0.9081], ["O", 0.8337, 0.7776, 0.3805], ["Zr", 0.785, 0.2389, 0.1806], ["Zr", 0.7849, 0.6776, 0.2497], ["O", 0.5703, 0.1605, 0.4989], ["O", 0.37, 0.0339, 0.5107], ["O", 0.9026, 0.4906, 0.0062], ["O", 0.7971, 0.1414, 0.556], ["Zr", 0.48, 0.2434, 0.8199], ["Zr", 0.2052, 0.3878, 0.8722], ["O", 0.0686, 0.8047, 0.9242], ["O", 0.8439, 0.2267, 0.0101], ["O", 0.192, 0.2166, 0.6064], ["O", 0.8292, 0.621, 0.5975], ["Zr", 0.099, 0.7637, 0.74], ["O", 0.6267, 0.939, 0.88], ["O", 0.813, 0.7347, 0.9325], ["O", 0.549, 0.1439, 0.9437], ["O", 0.5204, 0.4929, 0.9896], ["O", 0.9072, 0.9643, 0.224], ["O", 0.3277, 0.2758, 0.8827], ["O", 0.2378, 0.694, 0.2723], ["O", 0.6495, 0.6125, 0.1364], ["O", 0.097, 0.0623, 0.2747], ["Si", 0.4115, 0.4906, 0.2496], ["O", 0.6877, 0.825, 0.2116], ["O", 0.7081, 0.8413, 0.6994], ["Si", 0.1282, 0.1398, 0.6988], ["Zr", 0.5388, 0.7891, 0.1138], ["Si", 0.5893, 0.771, 0.6472], ["O", 0.8241, 0.0239, 0.8041], ["O", 0.2073, 0.4369, 0.4788], ["O", 0.3578, 0.5457, 0.1338], ["O", 0.5846, 0.6697, 0.7436], ["O", 0.723, 0.0998, 0.2401], ["O", 0.4777, 0.847, 0.6371], ["Si", 0.3601, 0.7141, 0.3333], ["Zr", 0.9262, 0.1452, 0.8751], ["Si", 0.2833, 0.9589, 0.8292], ["O", 0.8778, 0.2964, 0.8008], ["O", 0.7769, 0.3393, 0.3204], ["O", 0.3424, 0.7766, 0.454], ["O", 0.9688, 0.2562, 0.2143], ["O", 0.1122, 0.3549, 0.0088], ["O", 0.4212, 0.1918, 0.6664], ["O", 0.0071, 0.0916, 0.6426], ["O", 0.2238, 0.963, 0.9527], ["O", 0.0068, 0.0243, 0.9715], ["O", 0.6415, 0.4875, 0.5879], ["Si", 0.4345, 0.1553, 0.5287], ["Si", 0.0965, 0.9245, 0.9951], ["Si", 0.7045, 0.9678, 0.7689], ["Zr", 0.82, 0.6899, 0.7671], ["O", 0.0836, 0.5892, 0.0979], ["O", 0.7, 0.3817, 0.0802], ["O", 0.42, 0.587, 0.3496], ["O", 0.3292, 0.389, 0.2883], ["O", 0.1608, 0.2602, 0.3348], ["O", 0.9143, 0.9689, 0.4702], ["Si", 0.2047, 0.3889, 0.3447], ["Si", 0.521, 0.0089, 0.9386], ["O", 0.3778, 0.2684, 0.472], ["O", 0.4308, 0.4117, 0.719], ["Si", 0.6716, 0.0796, 0.5473], ["O", 0.7506, 0.5281, 0.8148], ["Zr", 0.7657, 0.9443, 0.318], ["Zr", 0.066, 0.5069, 0.5624], ["O", 0.4437, 0.7851, 0.2478], ["O", 0.9425, 0.803, 0.6749], ["O", 0.2711, 0.8352, 0.7632], ["O", 0.923, 0.7208, 0.1633]]}, "structure_after_r2scan": {"lattice_angstrom": [[11.646, -0.09, -0.546], [-0.09, 11.638, -0.082], [-0.546, -0.082, 11.655]], "sites_fractional": [["Zr", 0.9827, 0.8106, 0.4938], ["Si", 0.0391, 0.9419, 0.242], ["Zr", 0.0212, 0.4294, 0.1335], ["O", 0.9843, 0.1849, 0.4321], ["Si", 0.9209, 0.1018, 0.5169], ["O", 0.4045, 0.0106, 0.8401], ["Si", 0.5924, 0.469, 0.1035], ["O", 0.6266, 0.7149, 0.5147], ["O", 0.4261, 0.6759, 0.9968], ["O", 0.9904, 0.6325, 0.8199], ["O", 0.6322, 0.3488, 0.826], ["Zr", 0.6006, 0.4866, 0.7129], ["O", 0.6535, 0.0452, 0.6566], ["O", 0.2628, 0.5111, 0.9205], ["O", 0.124, 0.4771, 0.292], ["O", 0.8944, 0.5152, 0.2524], ["O", 0.0649, 0.8425, 0.3385], ["O", 0.143, 0.6302, 0.66], ["Si", 0.0502, 0.1924, 0.3168], ["Zr", 0.97, 0.6722, 0.991], ["Si", 0.7053, 0.5984, 0.5078], ["Si", 0.8375, 0.4527, 0.3607], ["O", 0.6685, 0.9771, 0.4347], ["O", 0.133, 0.4073, 0.6965], ["Zr", 0.3247, 0.8776, 0.5837], ["O", 0.1781, 0.0102, 0.7627], ["O", 0.1093, 0.8895, 0.1383], ["Si", 0.3735, 0.5477, 0.0048], ["Zr", 0.2944, 0.3365, 0.6408], ["O", 0.0878, 0.2002, 0.8242], ["O", 0.5341, 0.4337, 0.22], ["O", 0.7405, 0.5597, 0.3777], ["O", 0.0394, 0.6474, 0.4412], ["O", 0.5114, 0.9321, 0.0333], ["O", 0.1443, 0.8468, 0.5782], ["Zr", 0.0826, 0.6664, 0.2731], ["O", 0.9258, 0.437, 0.4725], ["Zr", 0.7942, 0.3855, 0.9107], ["O", 0.8344, 0.7771, 0.3692], ["Zr", 0.7798, 0.2394, 0.1767], ["Zr", 0.7871, 0.6754, 0.2333], ["O", 0.5572, 0.1622, 0.4985], ["O", 0.3703, 0.0348, 0.5478], ["O", 0.902, 0.4965, 0.0118], ["O", 0.7929, 0.1498, 0.529], ["Zr", 0.4782, 0.277, 0.8478], ["Zr", 0.1599, 0.3727, 0.8677], ["O", 0.0728, 0.8121, 0.9277], ["O", 0.8396, 0.2285, 0.0136], ["O", 0.2004, 0.191, 0.6328], ["O", 0.8233, 0.6233, 0.5865], ["Zr", 0.1057, 0.7638, 0.7452], ["O", 0.6279, 0.9662, 0.8618], ["O", 0.8217, 0.7291, 0.9228], ["O", 0.5391, 0.1533, 0.9547], ["O", 0.4877, 0.4582, 0.9932], ["O", 0.9043, 0.9588, 0.2128], ["O", 0.3042, 0.2969, 0.8365], ["O", 0.2442, 0.6971, 0.274], ["O", 0.6379, 0.6031, 0.1228], ["O", 0.0934, 0.0676, 0.2794], ["Si", 0.4174, 0.493, 0.2567], ["O", 0.686, 0.8178, 0.1939], ["O", 0.7171, 0.8408, 0.7019], ["Si", 0.1184, 0.1269, 0.712], ["Zr", 0.5271, 0.7808, 0.1034], ["Si", 0.5991, 0.7675, 0.641], ["O", 0.8335, 0.0272, 0.8119], ["O", 0.2127, 0.4378, 0.4978], ["O", 0.3451, 0.5277, 0.1372], ["O", 0.611, 0.6594, 0.7278], ["O", 0.7228, 0.0974, 0.2272], ["O", 0.4847, 0.8354, 0.6502], ["Si", 0.3734, 0.7275, 0.3266], ["Zr", 0.9316, 0.1492, 0.8954], ["Si", 0.2813, 0.9498, 0.8439], ["O", 0.8922, 0.3018, 0.8178], ["O", 0.7689, 0.3391, 0.3151], ["O", 0.3605, 0.7917, 0.4472], ["O", 0.9659, 0.2621, 0.2204], ["O", 0.093, 0.3426, 0.0177], ["O", 0.4525, 0.1986, 0.696], ["O", 0.9958, 0.0924, 0.6404], ["O", 0.2458, 0.9491, 0.9745], ["O", 0.0341, 0.0362, 0.983], ["O", 0.6348, 0.4886, 0.5519], ["Si", 0.4363, 0.1593, 0.5573], ["Si", 0.1135, 0.9271, 0.0056], ["Si", 0.7123, 0.9727, 0.761], ["Zr", 0.8287, 0.6831, 0.7577], ["O", 0.088, 0.5883, 0.1088], ["O", 0.6899, 0.378, 0.0755], ["O", 0.4437, 0.6056, 0.3392], ["O", 0.3422, 0.4026, 0.3207], ["O", 0.1673, 0.2663, 0.3415], ["O", 0.9087, 0.9739, 0.4574], ["Si", 0.2161, 0.3945, 0.363], ["Si", 0.5233, 0.0167, 0.9272], ["O", 0.3628, 0.2665, 0.5066], ["O", 0.4378, 0.4288, 0.7197], ["Si", 0.6683, 0.0821, 0.5251], ["O", 0.7672, 0.5182, 0.7959], ["Zr", 0.7658, 0.9437, 0.3042], ["Zr", 0.0683, 0.5096, 0.5597], ["O", 0.4406, 0.8004, 0.2354], ["O", 0.9495, 0.8, 0.6671], ["O", 0.28, 0.8276, 0.7745], ["O", 0.928, 0.7182, 0.162]]}, "run_times": ["r²SCAN and HSE06 on the channel's crystal in our DFT code (8 atoms): 296 s on 16 vCPUs (Intel Xeon).", "melt, quench and vibrations of the glass with PET-MAD, 6 runs (108 atoms): 3,154 to 3,234 s each on 4 vCPUs (AMD EPYC).", "r²SCAN relaxation of the glass in our DFT code, 6 runs (108 atoms): 109 to 678 s each on 16 vCPUs (AMD EPYC, Intel Xeon).", "levels of the glass in our DFT code, once with HSE06 and twice with dielectric-dependent PBE0, 6 runs (108 atoms): 219 to 726 s each on 16 vCPUs (AMD EPYC, Intel Xeon).", "melt and quench of the insulator on the channel with PET-MAD, 10 runs (274 atoms): 768 to 1,519 s each on 16 vCPUs (AMD EPYC, Intel Xeon).", "r²SCAN relaxation of the stack in our DFT code, 10 runs (274 atoms): 313 to 685 s each on 16 vCPUs (AMD EPYC, Intel Xeon)."]}